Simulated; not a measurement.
{"formula": "BaFe2I8", "space_group": "C2/m", "property": "electric field gradients and quadrupole couplings", "method": {"name": "r²SCAN+U+rVV10 (U = 2.5 eV on Fe)", "program": "dft", "known_error": "In our tests on 74 crystals, none a known magnet or with a U, 83 quadrupole couplings lay typically 10% from the measured ones, but small ones can be far off, and in four salts with nearly degenerate d orbitals Fe's Mössbauer splittings were mostly 1.6 to 3 times too large."}, "notes": ["The gradients are for atoms at rest. Vzz is the tensor's principal value of largest size. A coupling is the size of eQVzz/h, for the isotope's tabulated quadrupole moment Q (Stone, IAEA, INDC(NDS)-0833, 2021). A site's number counts its element's sites in the structure's order.", "Spin–orbit coupling is left out, which can move the gradients at and beside I. In our tests it moved some heavy elements' by next to nothing, and Bi's in Bi₂Se₃ by over half.", "The gradients are those of the magnetic state, whose order, uneven filling of the orbitals or slight distortion can give a site a gradient or an asymmetry that the structure's symmetry forbids. Where it makes a site's atoms differ, the largest is given. An NQR line leaves out the hyperfine field of that order, which would split it.", "The remaining notes are on the crystal's structure and ground state.", "In our tests on five chlorides and bromides, the gap in r²SCAN with a U was up to 1.5 eV too narrow.", "With spin–orbit coupling a gap in r²SCAN+U+rVV10 is usually too narrow, so it needn't be nearer the real one than the gap without.", "r²SCAN+U+rVV10 can choose the wrong magnetic order, or give one to a crystal that really has none."], "caution": "The crystal's structure or ground state is in some doubt; see the notes after the results.", "values": {"sites": {"Ba": {"Vzz_1e21_V_per_m2": -7.21, "asymmetry": 0.32, "isotope": "137Ba", "quadrupole_coupling_size_MHz": 41.1, "highest_NQR_line_MHz": 20.9}, "Fe": {"Vzz_1e21_V_per_m2": -2.36, "asymmetry": 0.06}, "I1": {"Vzz_1e21_V_per_m2": 34.1, "asymmetry": 0.01, "Vzz_axis": "towards a neighbouring Fe", "isotope": "127I", "quadrupole_coupling_size_MHz": 568, "highest_NQR_line_MHz": 170}, "I2": {"Vzz_1e21_V_per_m2": 30.3, "asymmetry": 0.23, "Vzz_axis": "towards a neighbouring Fe", "isotope": "127I", "quadrupole_coupling_size_MHz": 504, "highest_NQR_line_MHz": 150}, "I3": {"Vzz_1e21_V_per_m2": 31.6, "asymmetry": 0.32, "Vzz_axis": "towards a neighbouring Fe", "isotope": "127I", "quadrupole_coupling_size_MHz": 526, "highest_NQR_line_MHz": 155}}}, "structure": {"cell": {"a": 14.527, "b": 8.212, "c": 8.381, "beta": 105.99}, "sites": [["Ba", "2a", 0, 0, 0], ["Fe", "4i", 0.1982, 0, 0.6818], ["I", "4i", 0.1771, 0, 0.3679], ["I", "4i", 0.3783, 0, 0.8098], ["I", "8j", 0.1154, 0.2469, 0.7701]], "relaxed_in": "r²SCAN+U+rVV10 (U = 2.5 eV on Fe)", "starting_structure": "a calculated one from the Alexandria database"}, "ground_state": {"method": "r²SCAN+U+rVV10", "program": "dft", "energy_above_hull_meV_per_atom": 110, "magnetic_order": "antiferromagnetic"}, "notes_on_the_results": {"notes": ["By Löwdin's projections, I1's p orbital along the axis of Vzz holds 1.66 electrons, and the two across it 1.87 each on average; I2's p orbital along the axis of Vzz holds 1.67 electrons, and the two across it 1.87 each on average; I3's p orbital along the axis of Vzz holds 1.66 electrons, and the two across it 1.85 each on average. These counts move charge from anions to cations, so they compare only between sites with like neighbours, and to about 0.03 electron. In our tests such counts followed large changes of a gradient, but not always those of about 10%.", "The remaining notes are on the crystal's structure and ground state.", "The crystal's relaxation moved far from the starting structure.", "The ground state's band edges weren't searched for again with spin–orbit coupling, so its gap with that may be too wide."]}, "run_times": {"this_property": ["r²SCAN+U+rVV10 single point with electric field gradients (22 atoms, 48 k-points, spin-polarised): 3.0 min on 16 vCPUs (Intel Xeon).", "r²SCAN+U+rVV10 single point (22 atoms, 48 k-points, spin-polarised): 3.0 min on 16 vCPUs (Intel Xeon).", "Together these used 97 vCPU-minutes."]}}